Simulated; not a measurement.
{"formula": "MgTi2Pt4Zn", "space_group": "R-3m", "property": "orbital make-up of the electronic states", "method": {"name": "r²SCAN, with Löwdin's projections of the states", "program": "our DFT code", "known_error": "In our tests on 61 crystals, our DFT code and VASP agreed within 0.05 eV on a centre and 1 point on a share nine times in ten, but another choice of orbitals often changes a share by 10 to 60% of itself, and typically moves a centre by 0.1 eV, or by 0.3 for an early metal's d and 0.7 for a metal's p."}, "notes": ["Our DFT code projects the states on free atoms' orbitals, made orthogonal by Löwdin's method, and our own script averages over energy, so counts and shares are approximate.", "A shell's centre is the mean energy of the middle 80% of its filled states, over all its element's atoms, and its marks are the means around their 10% and 90% points. Its count includes its share of the bonds, so a formally empty shell has one too.", "In our tests against measurement (in arXiv:1505.05245 and arXiv:2007.11150), r²SCAN put the d states of Zn and Cd 1.6 to 3.2 eV too high.", "Energies are from the Fermi level, and states are counted down to −12 eV, or −17 for Ti 3d and Zn 3d. A shell may have gaps between its marks, so its centre is a mean and needn't be a level. Weight in a distant band can pull a mark far out, and the centre too.", "Densities of states are of both spins, and are converged to about 5%, except beside narrow peaks and in dips. Those at the Fermi level are averaged over about 0.1 eV, so beside a steep edge they take in its tail.", "The rest of the states lies in shells that aren't named, such as most elements' outer s, or in no orbital, as between the atoms. Most metals' empty p shells aren't projected on, so their neighbours' counts and shares take in part of that weight.", "These states are calculated without spin–orbit coupling, which would split Pt 5d."], "values": {"filled_shells": {"Ti 3d": {"electrons_per_atom": 2.8, "centre_eV": -2.92, "lower_mark_eV": -5.6, "upper_mark_eV": -0.3}, "Pt 5d": {"electrons_per_atom": 9.1, "centre_eV": -3.92, "lower_mark_eV": -5.6, "upper_mark_eV": -2.0}, "Zn 3d": {"electrons_per_atom": 10.0, "centre_eV": -7.62, "lower_mark_eV": -7.8, "upper_mark_eV": -6.6}}, "states_at_the_fermi_level_per_eV_per_atom": 0.63, "mean_states_per_eV_per_atom_in_ranges_from_the_fermi_level": {"−1.5 to 0 eV": 0.43, "−0.3 to 0 eV": 0.6, "0 to 0.3 eV": 0.65, "0 to 1.5 eV": 1.04}, "shares_at_the_fermi_level_percent": {"Ti 3d": 47, "Pt 5d": 32, "the rest": 21}, "states_at_the_fermi_level_per_eV_per_atom_of_its_element": {"Ti 3d": 1.18, "Pt 5d": 0.4, "Zn 3d": 0.006}}, "structure": {"cell": {"a": 4.42, "c": 21.687}, "sites": [["Mg", "3a", 0, 0, 0], ["Ti", "6c", 0, 0, 0.2485], ["Pt", "6c", 0, 0, 0.1249], ["Pt", "6c", 0, 0, 0.3758], ["Zn", "3b", 0, 0, 0.5]], "relaxed_in": "r²SCAN", "starting_structure": "a calculated one from the Alexandria database"}, "ground_state": {"method": "r²SCAN", "program": "our DFT code", "energy_above_hull_meV_per_atom": 70, "magnetic_order": "none"}, "notes_on_the_results": {"notes": ["Within 1.5 eV of the Fermi level the density of states, per eV and atom and averaged over about 0.1 eV, is highest (2.13) at +1.25 eV. It stays above half of that from +1.02 to +1.48 eV. Within 1.5 eV of the Fermi level it is lowest (0.12) at −0.90 eV."]}, "run_times": {"this_property": ["Our DFT code, r²SCAN single point with density of states (8 atoms, 10×10×10 k-mesh, 17×17×17 k-mesh for the density of states): 28 s on 16 vCPUs (Intel Xeon)."]}}